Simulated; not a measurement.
{"formula": "Mg3InGa", "space_group": "P2_1/m", "property": "Bader charges", "method": {"name": "r²SCAN, with Bader's analysis of the density", "program": "our DFT code", "known_error": "In our tests on over 100 crystals, our DFT code's and VASP's mean charges of an element differed by 0.01 e in the median, and by about 0.3 e at most, in perchlorates, where our DFT code's match a calculation with all the electrons."}, "notes": ["Sites are numbered by element in the order of the structure's list, and are given only where an element's atoms differ by 0.05 e or more.", "A Bader charge is not an oxidation state: in a salt it's usually smaller, and in an alloy it also counts how the atoms share the space.", "Our own script averages the atoms' charges, and gives any maximum of the density on a bond between two like atoms of a non-metal or metalloid to those atoms.", "Electrons between the atoms, as in an electride, count as an atom's unless the density has a maximum there."], "values": {"mean_charges_e": {"Mg": 1.34, "In": -2.15, "Ga": -1.87}, "charges_of_unlike_sites_e": {"Mg1": 1.32, "Mg2": 1.27, "Mg3": 1.44}, "mean_basin_volumes_Å3": {"Mg": 8.8, "In": 42.7, "Ga": 36.5}}, "structure": {"cell": {"a": 5.232, "b": 5.097, "c": 8.301, "beta": 107.58}, "sites": [["Mg", "2e", 0.0106, 0.25, 0.3895], ["Mg", "2e", 0.6147, 0.25, 0.6044], ["Mg", "2e", 0.8064, 0.25, 0.9981], ["In", "2e", 0.2128, 0.25, 0.796], ["Ga", "2e", 0.4146, 0.25, 0.2098]], "relaxed_in": "r²SCAN", "starting_structure": "a calculated one from the Alexandria database"}, "ground_state": {"method": "r²SCAN", "program": "our DFT code", "energy_above_hull_meV_per_atom": 65, "magnetic_order": "none"}, "notes_on_the_results": {"notes": ["The remaining notes are on the crystal's structure and ground state.", "The crystal's relaxation began in space group P2_1 with 10 atoms in the primitive cell, and ended within 0.03 Å of the higher symmetry of space group P2_1/m."]}, "run_times": {"this_property": ["Our DFT code, r²SCAN single point with Bader charges (10 atoms, 400 k-points): 16 s on 16 vCPUs (AMD EPYC)."]}}